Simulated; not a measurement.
{"formula": "Mo3Mn8Ru", "space_group": "P3m1", "property": "plasma frequency and Fermi velocity", "method": {"name": "r²SCAN", "program": "The DFT code and BoltzTraP2 26.3.1", "known_error": "In our tests on 28 metals, its plasma frequencies missed the measured ones by 13% in the median and were mostly too high, most of all in the magnets Fe and FeSn, at 1.7 and 2.6 times the measured."}, "notes": ["BoltzTraP2 interpolated the bands from 3724 irreducible k-points. The sums over the Fermi surface are at 300 K, without spin–orbit coupling, averaged over magnetic domains. The plasma frequency is Drude's, unscreened. All electrons are taken to have one mean free path λ, which isn't calculated. Correlations that make electrons heavier are left out.", "These are the figures of the magnetic order that is given, and can change much with that order.", "The remaining notes are on the crystal's structure and ground state.", "A non-collinear magnetic order, of which none was calculated, may be lower.", "r²SCAN can give a metal moments that are too large, or that the real one lacks, and can choose the wrong order."], "caution": "The crystal's structure or ground state is in some doubt; see the notes after the results.", "structure": {"cell": {"a": 4.842, "c": 7.804}, "sites": [["Mo", "1a", 0, 0, 0], ["Mo", "1a", 0, 0, 0.3532], ["Mo", "1b", "1/3", "2/3", 0.4971], ["Mn", "1c", "2/3", "1/3", 0.4266], ["Mn", "1c", "2/3", "1/3", 0.926], ["Mn", "3d", 0.4934, 0.5066, 0.1755], ["Mn", "3d", 0.8402, 0.1598, 0.678], ["Ru", "1b", "1/3", "2/3", 0.8561]], "relaxed_in": "r²SCAN", "starting_structure": "a calculated one from the Alexandria database"}, "values": {"plasma_frequency_eV": 1.44, "rms_fermi_velocity_1e5_m_per_s": 1.07, "resistivity_times_mean_free_path_1e-16_ohm_m2": 28.6, "lowest_plasma_frequency_eV": 1.19, "highest_plasma_frequency_eV": 1.54, "resistivity_times_mean_free_path_along_best_axis_1e-16_ohm_m2": 25.0, "resistivity_times_mean_free_path_along_worst_axis_1e-16_ohm_m2": 40.3}, "ground_state": {"method": "r²SCAN", "program": "dft", "energy_above_hull_meV_per_atom": 143, "magnetic_order": "antiferromagnetic"}, "notes_on_the_results": {"notes": ["The plasma frequency is 1.54 eV in the ab plane and 1.19 along c, with a root mean square of 1.44. On their own k-mesh, these sums have 0.91 states per eV and atom at the Fermi level.", "The resistivity times λ is 25.0 × 10⁻¹⁶ Ω m² in the ab plane and 40.3 along c, with a harmonic mean of 28.6.", "The remaining notes are on the crystal's structure and ground state.", "In its magnetic order, a distortion strains the crystal by up to 0.3% and shifts atoms by up to 0.06 Å, which is averaged out in the structure that is given."]}, "run_times": {"this_property": ["r²SCAN single point with band energies, 31 runs (24 atoms, 294 k-points, spin-polarised): from 1.7 min (bands at 72 k-points) to 4.1 min (bands at 266 k-points) on 16 vCPUs, summing to 1.7 h.", "BoltzTraP2, band interpolation and Boltzmann transport, 4 runs (24 atoms): from 6 s (26 bands, 72 irreducible k-points) to 18 s (28 bands, 1,330 irreducible k-points) on 4 vCPUs (AMD EPYC), summing to 39 s.", "BoltzTraP2, band interpolation and Boltzmann transport (24 atoms, 28 bands, 3,724 irreducible k-points): 94 s on 32 vCPUs (AMD EPYC).", "Together these used 28 vCPU-hours."]}}